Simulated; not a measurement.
{"formula": "Li3Y3ZrO8", "space_group": "C222", "property": "Bader charges", "method": {"name": "r²SCAN, with Bader's analysis of the density", "program": "our DFT code", "known_error": "In our tests on over 100 crystals, our DFT code's and VASP's mean charges of an element differed by 0.01 e in the median, and by about 0.3 e at most, in perchlorates, where our DFT code's match a calculation with all the electrons."}, "notes": ["Sites are numbered by element in the order of the structure's list, and are given only where an element's atoms differ by 0.05 e or more.", "A Bader charge is not an oxidation state: in a salt it's usually smaller, and in an alloy it also counts how the atoms share the space.", "Our own script averages the atoms' charges, and gives any maximum of the density on a bond between two like atoms of a non-metal or metalloid to those atoms.", "The remaining notes are on the crystal's structure and ground state.", "The gap in r²SCAN is typically 20 to 30% too narrow, by our tests."], "values": {"mean_charges_e": {"Li": 0.9, "Y": 2.2, "Zr": 2.64, "O": -1.49}, "charges_of_unlike_sites_e": {"O1": -1.53, "O2": -1.5, "O3": -1.47}, "mean_basin_volumes_Å3": {"Li": 3.6, "Y": 12.4, "Zr": 10.4, "O": 17.5}}, "structure": {"cell": {"a": 6.171, "b": 10.579, "c": 6.069}, "sites": [["Li", "2a", 0, 0, 0], ["Li", "4k", 0.25, 0.25, 0.2413], ["Y", "2b", 0, 0.5, 0], ["Y", "4k", 0.25, 0.25, 0.7464], ["Zr", "2d", 0, 0, 0.5], ["O", "4g", 0, 0.2855, 0], ["O", "4h", 0, 0.2039, 0.5], ["O", "8l", 0.2244, 0.0308, 0.757]], "relaxed_in": "r²SCAN", "starting_structure": "a calculated one from the Materials Project"}, "ground_state": {"method": "r²SCAN", "program": "our DFT code", "energy_above_hull_meV_per_atom": 53, "magnetic_order": "none"}, "run_times": {"this_property": ["Our DFT code, r²SCAN single point with Bader charges (15 atoms, 192 k-points): 27 s on 4 vCPUs (Intel Xeon)."]}}